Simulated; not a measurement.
{"formula": "InSn3Te4", "space_group": "P4/mmm", "property": "Bader charges", "method": {"name": "r²SCAN+rVV10, with Bader's analysis of the density", "program": "our DFT code", "known_error": "In our tests on over 100 crystals, our DFT code's and VASP's mean charges of an element differed by 0.01 e in the median, and by about 0.3 e at most, in perchlorates, where our DFT code's match a calculation with all the electrons."}, "notes": ["A Bader charge is not an oxidation state: in a salt it's usually smaller, and in an alloy it also counts how the atoms share the space.", "Our own script averages the atoms' charges, and gives any maximum of the density on a bond between two like atoms of a non-metal or metalloid to those atoms.", "Electrons between the atoms, as in an electride, count as an atom's unless the density has a maximum there.", "The values leave out spin–orbit coupling."], "values": {"mean_charges_e": {"In": 0.66, "Sn": 0.69, "Te": -0.68}, "mean_basin_volumes_Å3": {"In": 24.1, "Sn": 25.5, "Te": 37.3}}, "structure": {"cell": {"a": 4.441, "c": 12.666}, "sites": [["In", "1a", 0, 0, 0], ["Sn", "1b", 0, 0, 0.5], ["Sn", "2h", 0.5, 0.5, 0.2505], ["Te", "1c", 0.5, 0.5, 0], ["Te", "1d", 0.5, 0.5, 0.5], ["Te", "2g", 0, 0, 0.2495]], "relaxed_in": "r²SCAN+rVV10", "starting_structure": "a calculated one from the Alexandria database"}, "ground_state": {"method": "r²SCAN+rVV10", "program": "our DFT code", "energy_above_hull_meV_per_atom": 20, "magnetic_order": "none"}, "run_times": {"this_property": ["Our DFT code, r²SCAN+rVV10 single point with Bader charges (8 atoms, 384 k-points): 31 s on 4 vCPUs (AMD EPYC)."]}}